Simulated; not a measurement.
{"formula": "Ca3CuRhO6", "space_group": "C2/c", "property": "magnetic ordering temperature, exchange couplings and magnons", "method": {"name": "r²SCAN linear response, with a classical Monte Carlo", "program": "The DFT code and UppASD 6.0.2"}, "notes": ["The spins are turned slightly, with all the electrons free to relax, and the energy is mapped on E = −Σ J e·e over pairs of unit vectors, so a positive J favours parallel spins.", "The Curie–Weiss temperature is much rougher than an ordering temperature, and can have the wrong sign where couplings compete.", "A coupling's neighbours are the number of such pairs that an atom of its first site has, on average.", "With the same couplings, quantum spins S would have mean-field and Curie–Weiss temperatures (S + 1)/S times as large as these classical ones.", "An element's sites are numbered as they come in the structure.", "The remaining notes are on the crystal's structure and ground state.", "r²SCAN binds monovalent Cu in oxides too weakly against divalent Cu and the metal, by about 0.1 eV for each Cu atom in our test against measurement. So it makes Cu₂O unstable against CuO and Cu, though the real one is stable.", "r²SCAN can choose the wrong magnetic order, or give one to a crystal that really has none."], "caution": "The crystal's structure or ground state is in some doubt; see the notes after the results.", "structure": {"cell": {"a": 8.926, "b": 9.236, "c": 6.452, "beta": 90.75}, "sites": [["Ca", "4e", 0, 0.1014, 0.25], ["Ca", "8f", 0.1891, 0.4242, 0.3769], ["Cu", "4e", 0, 0.6881, 0.25], ["Rh", "4c", 0.25, 0.25, 0], ["O", "8f", 0.0537, 0.3461, 0.0433], ["O", "8f", 0.1421, 0.0685, 0.9338], ["O", "8f", 0.2153, 0.317, 0.7051]], "relaxed_in": "r²SCAN", "starting_structure": "a measured one from the Crystallography Open Database"}, "values": {"curie_temperature_K": 48, "mean_field_temperature_K": 85, "curie_weiss_temperature_K": -39, "model_keeps_the_order": true, "magnon_bandwidth_meV": 71, "mean_spins_with_what_they_induce_μB": {"Cu": 0.9, "Rh": 0.9}, "chief_couplings": [{"pair": "Cu–Rh", "distance_Å": 2.8, "neighbours": 2, "spins": "opposed", "J_meV": -7.53}, {"pair": "Cu–Rh", "distance_Å": 4.9, "neighbours": 2, "spins": "opposed", "J_meV": -0.31}, {"pair": "Cu–Rh", "distance_Å": 6.67, "neighbours": 2, "spins": "opposed", "J_meV": -0.51}, {"pair": "Rh–Rh", "distance_Å": 5.47, "neighbours": 2, "spins": "parallel", "J_meV": 1.45}, {"pair": "Rh–Rh", "distance_Å": 5.63, "neighbours": 4, "spins": "parallel", "J_meV": 1.4}, {"pair": "Rh–Rh", "distance_Å": 6.42, "neighbours": 2, "spins": "parallel", "J_meV": 0.83}, {"pair": "Rh–Rh", "distance_Å": 6.42, "neighbours": 2, "spins": "parallel", "J_meV": 0.5}, {"pair": "Cu–Cu", "distance_Å": 5.59, "neighbours": 2, "spins": "parallel", "J_meV": 0.72}]}, "ground_state": {"method": "r²SCAN", "program": "dft", "energy_above_hull_meV_per_atom": 20, "magnetic_order": "ferrimagnetic"}, "notes_on_the_results": {"notes": ["In this calculation it is an insulator, with a gap of 0.24 eV. That is judged on a k-mesh, between whose points so narrow a gap may close. The moment on O2 (0.12 μB) counts as induced, and not as a spin. Induced moments are by Hirshfeld's partitioning.", "All of one atom's couplings add up to: Cu +16.9, Rh +26.0 meV. In such a sum each counts as positive where it favours this order. The model fades them out between 7 and 14 Å, and each sum is of the faded ones, though the chief couplings are given whole. In the model, parallel spins lie 16 meV per spin above this order, with the structure held.", "In the model this order is stable against every small turn, so no spiral, canting or other order lies lower.", "The magnons are from linear spin-wave theory without anisotropy, and long waves travel at 18 km/s in the fastest direction and 5.7 in the slowest.", "The response is on a k-mesh of 108 points, with a smearing of 0.05 eV.", "Moments on 4d and 5d elements, here Rh, often shrink when they're turned far, which this model leaves out.", "On Cu, r²SCAN's magnons are probably too high, as Sr₂CuO₂Cl₂'s are by nearly half.", "The remaining notes are on the crystal's structure and ground state.", "Without a U, the gap in r²SCAN of a compound with moments on an open d shell can be several times too narrow.", "The ground state leaves out spin–orbit coupling, which is strong on Rh, and can change or remove the moments, and with them the order and any gap."]}, "run_times": {"this_property": ["r²SCAN single point (22 atoms, 54 k-points, spin-polarised, light settings): 15 s on 16 vCPUs (AMD EPYC).", "r²SCAN single point with exchange couplings (22 atoms, 108 k-points, spin-polarised): 8.8 min on 16 vCPUs (Intel Xeon).", "UppASD, classical Heisenberg Monte Carlo temperature scan with the model's ground state and spin waves (4 spins and 318 couplings per cell, supercells of some thousands of spins): 98 s on 2 vCPUs (AMD EPYC).", "Together these used 2.5 vCPU-hours."]}}